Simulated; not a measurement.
{"title": "On chlorinated monoclinic HfO₂(-111), with 9.2 Cl per nm², one Hf atom takes 1 PEt₃", "sort": "ligand addition", "process": "A model of a step in thermal atomic layer etching. Materials and reagents are varied systematically, so this pair needn't be a known or workable etch.", "surface": "chlorinated monoclinic HfO₂(-111), with 9.2 Cl per nm². The reacting atom is one of the top Hf atoms, chosen for its bonds to Cl. As prepared it has 4 O and 3 Cl as neighbours, of which no Cl is terminal. But the starting surface here is a rebuilt form that a search found, 0.76 eV below the prepared one in r²SCAN+rVV10, in which the Hf atom has already come out onto the surface, 3.2 Å from its site, and has 5 Cl and 1 O as neighbours. Some O and Cl have also changed sites.", "notation": "Each energy is that of its equation's right side less the left, so it's negative where energy is released. What isn't in square brackets is a gas. PEt₃ is triethylphosphine.", "series": [{"series": "On chlorides, heavier halides and chlorinated surfaces, a metal atom takes 1 PEt₃", "what_changes": "the surface", "here": "chlorinated monoclinic HfO₂(-111), with 9.2 Cl per nm²"}, {"series": "On chlorinated monoclinic HfO₂(-111), with 9.2 Cl per nm², one Hf atom takes 1 of a neutral base", "what_changes": "the ligand", "here": "PEt₃"}, {"series": "On chlorinated monoclinic HfO₂(-111), with 9.2 Cl per nm², one Hf atom takes one PEt₃ after another", "what_changes": "their number", "here": 1}], "method": {"slab": "The slab was cut from the bulk crystal, with 3 trilayers, of which the lowest is held. Some of the top layer's O were each exchanged for two Cl, at places that were sought with the learned potential PET-MAD and ranked in r²SCAN+rVV10. Its back has the same ending, which is held too. For this record DFT relaxed all but the 42 held atoms of the slab's 120 (Hf₃₆O₆₀Cl₂₄), in a periodic cell of 11.87 by 12.09 Å at 114° (1.31 nm²) that is 30 Å high.", "dft": "Plane-wave PAW DFT in our DFT code, with a cutoff of 570 eV (around which the plane waves fade out), the Γ point alone, Gaussian smearing of 0.02 eV and a dipole correction. Each gas is one molecule in a box, at the same cutoff. Structures were converged on r²SCAN+rVV10's own forces, to 0.03 eV/Å unless a doubt says otherwise, by our optimiser, in which a learned potential only chooses the next point. Each energy is then a single point with a search for lower electronic states, magnetic ones included. The values in HSE06-D3(BJ), rev-vdW-DF2, RPBE and ωB97M-V are such single points on r²SCAN+rVV10's structures, and not those methods' own minima or saddles. RPBE has no dispersion term, so can put a state that dispersion binds, as it does a large adsorbed molecule, far too high.", "search": "Each changed surface was searched with the potential PET-MAD-S 1.6, learned from r²SCAN without spin, with D3(BJ) added, in 288 to 768 relaxations from random starts, short hot dynamics, ligands placed anew and hops of anions. Only forms in which every ligand is whole and bonded to the reacting atom, and no other metal atom has moved by over 1.6 Å, were counted. Those counts include a deeper search, from new starts and with more moves of anions, for the starting surface, the surface with 1 PEt₃ on its Hf atom and the surface without its Hf atom and 4 Cl. The prepared surface stays the start unless DFT puts another form over 0.1 eV lower. The vacancy was also searched without the limit on moves, which gained 0.1 eV at most. More starts were then made from these states' forms and their relatives' (with other ligands, or more or fewer, on this slab or a like one), and most were first relaxed and ranked with a second learned potential. Such a start led DFT to the given form of [the starting surface] and [the surface with 1 PEt₃ on its Hf atom]. This record's counts and times leave out that ranking, and the starts that weren't kept. Molecules' shapes and spins were searched with the learned potential OrbMol-v2. DFT relaxed the lowest one or few of each, and its own lowest is given. A lower form may exist."}, "known_errors": ["This sort of step hasn't been checked against measurements on surfaces.", "A search with twice the effort and another seed led DFT to a form of one of the changed surfaces over 0.1 eV lower in 11 of 46 repeated cases (by up to 1.33 eV). Those repeats were made without any deeper search. On halides, slabs with 1.5 to 2.1 times the atoms changed 12 cases' energies by 0.076 eV on average (2.1% of their mean size), and by at most 0.22. VASP, on the same structures and where it found the same total moments, changed 26 cases' energies by 0.035 eV on average (1.3% of their mean size), and by at most 0.18. A finer k-mesh changed 24 cases' energies by 0.007 eV on average (0.2% of their mean size), and by at most 0.08.", "With two or more ligands on the atom, one search alone can miss a far lower form. ", "Molecules and crystals passed our check of the changes between like cases, against measured or tabulated enthalpies, which include the vibrations that these energies lack. r²SCAN+rVV10's mean errors, with their shares of the enthalpies' mean size, were 0.17 eV (5%) for 19 sublimations of halides, 0.10 eV (9%) for 13 gaseous dimers and adducts, 0.31 eV (33%) for 9 gas reactions that each exchange two to four F for Cl (half of it from InF₃ alone) and 0.33 eV (35%) for 4 reactions that form gaseous acetylacetonates. In the first two groups its values mostly lie above the enthalpies. On r²SCAN+rVV10's structures the four shares were 4, 8, 50 and 52% in HSE06-D3(BJ); 11, 10, 39 and 46% in rev-vdW-DF2; 43, 42, 41 and 53% in RPBE; 4, 5, 35 and 24% in ωB97M-V.", "Energies are electronic ones, extrapolated to no smearing, with no zero-point, thermal or entropy terms and no spin–orbit coupling. They hold for this slab and coverage, and the slab's size wasn't varied for this case.", "These are differences between minima. No barrier was calculated, nor any decomposition of the ligands, and each gas is the one written molecule, though some would condense or form larger ones."], "doubts": ["Its Cl are crowded, as close as about 3 Å, so taking one off also releases strain."], "values": [{"quantity": "energy to take up the last ligand", "definition": "[the starting surface] + PEt₃ → [the surface with 1 PEt₃ on its Hf atom]", "eV": {"r²SCAN+rVV10": -1.0, "HSE06-D3(BJ)": -1.08, "rev-vdW-DF2": -0.91, "RPBE": -0.35, "ωB97M-V": -0.91}, "agreement": "The 4 methods with dispersion agree on the sign, and span 0.17 eV, or 17% of r²SCAN+rVV10's value. RPBE, without dispersion, has the same sign as r²SCAN+rVV10."}, {"quantity": "energy for the atom to leave with its ligands", "definition": "[the surface with 1 PEt₃ on its Hf atom] → [the surface without its Hf atom and 4 Cl] + HfCl₄(PEt₃)", "eV": {"r²SCAN+rVV10": 2.13, "HSE06-D3(BJ)": 2.4, "rev-vdW-DF2": 1.76, "RPBE": -0.1, "ωB97M-V": 2.29}, "agreement": "The 4 methods with dispersion agree on the sign, and span 0.64 eV, or 30% of r²SCAN+rVV10's value. RPBE, without dispersion, has the opposite sign to r²SCAN+rVV10."}, {"quantity": "energy for the atom to leave as its plain halide", "definition": "[the starting surface] → [the surface without its Hf atom and 4 Cl] + HfCl₄", "eV": {"r²SCAN+rVV10": 2.27, "HSE06-D3(BJ)": 2.53, "rev-vdW-DF2": 1.85, "RPBE": 0.02, "ωB97M-V": 2.51}, "agreement": "The 4 methods with dispersion agree on the sign, and span 0.68 eV, or 30% of r²SCAN+rVV10's value."}, {"quantity": "energy of the whole removal from this site", "definition": "[the starting surface] + PEt₃ → [the surface without its Hf atom and 4 Cl] + HfCl₄(PEt₃)", "eV": {"r²SCAN+rVV10": 1.13, "HSE06-D3(BJ)": 1.33, "rev-vdW-DF2": 0.85, "ωB97M-V": 1.38}}], "notes": ["With 1 PEt₃, 1 of the surface's own O has changed site. That state's energy includes this, on which the methods can differ much.", "With 1 PEt₃, the Hf atom has moved 4.0 Å from its place in the rebuilt surface, and is already partly removed.", "Around the vacancy, 1 of the surface's own O has changed site. That state's energy includes this, on which the methods can differ much."], "states": {"about": "All of these are r²SCAN+rVV10's, unless a key names another method. An atom's number is its place in the cell, and a bonded neighbour is any atom within about 1.3 times the sum of the covalent radii. A slab's gap and edges are those of the whole thin slab at its k-points, surface states and underside included, so they aren't the material's own. Where a molecule has no bound empty level, its LUMO is a state of its box. The dipole is the whole cell's, and is positive where its positive end is on top. Numbers differ from state to state. Positions are those of the reacting atom, its ligands and their bonded neighbours, or of the atoms around a vacancy, with the vacuum along +z.", "each": [{"state": "the starting surface", "formula": "Hf₃₆O₆₀Cl₂₄", "other_starts_relaxed_by_dft_lie_higher_by_eV": [0.72, 0.72, 0.75, 0.76], "bonded_neighbours_Å": {"Hf107": "O104 2.06, Cl109 2.29, Cl110 2.34, Cl120 2.50, Cl114 2.52, Cl116 2.86"}, "bonds_that_tie_it_to_the_surface_Å": {"Hf107": [2.06, 2.5, 2.52, 2.86]}, "bader_charges_e": {"Hf107": 2.5}, "gap_eV": {"r²SCAN+rVV10": 3.55, "HSE06-D3(BJ)": 4.51}, "band_edges_from_the_vacuum_eV": {"r²SCAN+rVV10": {"highest_filled": -7.9, "lowest_empty": -4.36}, "HSE06-D3(BJ)": {"highest_filled": -8.5, "lowest_empty": -4.0}}, "dipole_e_Å": -0.1, "positions_Å": "O104 6.71 9.08 15.71; Hf107 6.29 8.54 17.65; Cl109 7.94 8.76 19.23; Cl110 4.61 7.65 19.00; Cl114 7.03 6.25 16.92; Cl116 3.93 8.69 16.04; Cl120 5.54 10.93 17.63"}, {"state": "the surface with 1 PEt₃ on its Hf atom", "formula": "Hf₃₆PC₆H₁₅O₆₀Cl₂₄", "other_starts_relaxed_by_dft_lie_higher_by_eV": [0.23, 0.24, 0.25, 2.36, 2.39, 2.43, 2.5], "bonded_neighbours_Å": {"Hf107": "Cl110 2.35, Cl120 2.35, Cl119 2.48, Cl117 2.51, Cl114 2.58, P121 2.75"}, "bonds_that_tie_it_to_the_surface_Å": {"Hf107": [2.48, 2.51, 2.58]}, "ligands'_bonds_to_metal_atoms_Å": ["PEt₃: P121–Hf107 2.75"], "rise_from_its_starting_place_Å": 1.2, "bader_charges_e": {"Hf107": 2.43, "P121": 1.52, "sum over the ligands": 0.19}, "gap_eV": {"r²SCAN+rVV10": 3.62, "HSE06-D3(BJ)": 4.6}, "band_edges_from_the_vacuum_eV": {"r²SCAN+rVV10": {"highest_filled": -6.52, "lowest_empty": -2.9}, "HSE06-D3(BJ)": {"highest_filled": -7.14, "lowest_empty": -2.54}}, "dipole_e_Å": 0.96, "positions_Å": "Hf107 9.05 5.89 18.85; Cl110 10.46 5.67 20.71; Cl114 7.22 5.78 17.04; Cl117 9.95 3.75 17.90; Cl119 10.74 7.18 17.56; Cl120 7.89 7.77 19.64; P121 7.31 4.35 20.31; C122 5.59 4.25 19.70; C123 4.83 5.57 19.75; C124 7.18 5.05 22.00; C125 6.25 4.30 22.94; C126 7.78 2.59 20.56; C127 9.09 2.37 21.31; H128 5.64 3.86 18.68; H129 5.08 3.48 20.30; H130 5.29 6.32 19.11; H131 4.77 5.97 20.76; H132 3.81 5.42 19.39; H133 6.87 6.09 21.87; H134 8.20 5.09 22.39; H135 5.23 4.26 22.57; H136 6.23 4.79 23.91; H137 6.59 3.27 23.11; H138 6.94 2.12 21.08; H139 7.83 2.15 19.57; H140 9.07 2.82 22.31; H141 9.26 1.30 21.44; H142 9.93 2.79 20.77"}, {"state": "PEt₃", "formula": "PC₆H₁₅", "other_starts_relaxed_by_dft_lie_higher_by_eV": [0.1], "bader_charges_e": {"P1": 1.51}}, {"state": "the surface without its Hf atom and 4 Cl", "formula": "Hf₃₅O₆₀Cl₂₀", "other_starts_relaxed_by_dft_lie_higher_by_eV": [0.0, 0.34, 0.34, 0.5], "bonded_neighbours_Å": {"Cl115": "Hf94 2.48, Hf101 2.60", "O104": "Hf88 1.93, Hf101 1.98", "Hf101": "O104 1.98, O98 1.98, O77 2.00, O93 2.15, O87 2.29, Cl115 2.60", "Hf94": "O99 2.06, O85 2.11, O82 2.12, O93 2.16, O73 2.22, Cl115 2.48, Cl111 2.68", "Cl108": "Hf59 2.53, Hf89 2.55", "Cl109": "Hf95 2.54, Hf100 2.62", "Hf89": "O105 2.04, O80 2.05, O85 2.20, O83 2.25, O71 2.34, Cl114 2.38, Cl108 2.55", "Hf88": "O104 1.93, O84 2.08, O92 2.14, O79 2.20, O72 2.24, O87 2.26, Cl113 2.69"}, "gap_eV": {"r²SCAN+rVV10": 3.48, "HSE06-D3(BJ)": 4.45}, "dipole_e_Å": 0.34, "positions_Å": "Hf88 2.24 9.04 14.48; Hf89 7.80 5.41 14.71; Hf94 8.46 9.37 14.71; Hf101 5.12 10.62 14.81; O104 3.85 9.27 15.52; Cl108 5.81 6.82 13.96; Cl109 3.71 5.14 16.27; Cl115 6.57 9.03 16.29"}, {"state": "HfCl₄(PEt₃)", "formula": "HfPC₆H₁₅Cl₄", "other_starts_relaxed_by_dft_lie_higher_by_eV": [0.06], "bonded_neighbours_Å": {"Hf1": "Cl5 2.34, Cl4 2.34, Cl3 2.35, Cl2 2.35, P6 2.80"}, "bader_charges_e": {"Hf1": 2.39, "Cl2": -0.64, "Cl3": -0.64, "Cl4": -0.64, "Cl5": -0.63, "P6": 1.54}, "homo_lumo_gap_eV": {"r²SCAN+rVV10": 4.18, "HSE06-D3(BJ)": 5.02}, "positions_Å": "Hf1 8.84 7.49 11.93; Cl2 6.50 7.42 11.81; Cl3 9.08 6.18 13.86; Cl4 9.96 9.40 12.71; Cl5 10.02 6.14 10.42; P6 8.43 9.11 9.69; C7 9.84 10.16 9.17; C8 11.09 9.37 8.81; C9 7.97 8.13 8.21; C10 7.73 8.91 6.92; C11 7.05 10.32 9.86; C12 7.14 11.19 11.10; H13 10.04 10.83 10.00; H14 9.51 10.78 8.33; H15 11.89 10.04 8.51; H16 11.45 8.79 9.67; H17 10.91 8.67 8.00; H18 8.76 7.39 8.07; H19 7.08 7.57 8.49; H20 6.93 9.64 7.02; H21 7.46 8.23 6.11; H22 8.63 9.45 6.60; H23 7.03 10.94 8.95; H24 6.13 9.73 9.87; H25 7.09 10.59 12.01; H26 8.07 11.76 11.14; H27 6.32 11.90 11.13"}, {"state": "HfCl₄", "formula": "HfCl₄", "bonded_neighbours_Å": {"Hf1": "Cl5 2.30, Cl4 2.30, Cl2 2.30, Cl3 2.30"}, "bader_charges_e": {"Hf1": 2.39, "Cl5": -0.6}}]}, "run_times": ["r²SCAN+rVV10 relaxation in our DFT code, with the learned potential PET-MAD choosing the steps, 25 runs (115 to 142 atoms): 49 to 345 s each on 16 vCPUs (AMD EPYC, AMD EPYC 9755, Intel Xeon).", "r²SCAN+rVV10 single point in our DFT code, with a search for lower electronic states, 25 runs (115 to 142 atoms): 109 to 396 s each on 16 vCPUs (AMD EPYC, AMD EPYC 9755, Intel Xeon).", "search for low forms with the learned potential PET-MAD and D3(BJ), 4 runs (115 to 142 atoms): 2,435 to 4,644 s each on 16 vCPUs (AMD EPYC, Intel Xeon).", "search for low forms with the learned potential PET-MAD and D3(BJ), 3 runs (115 to 120 atoms): 1,703 to 2,134 s each on 32 vCPUs (AMD EPYC, Intel Xeon).", "rev-vdW-DF2 single point in our DFT code, with a search for lower electronic states, 4 runs (115 to 142 atoms): 59 to 180 s each on 16 vCPUs (AMD EPYC, AMD EPYC 9755).", "RPBE single point in our DFT code, with a search for lower electronic states, 4 runs (115 to 142 atoms): 42 to 176 s each on 16 vCPUs (AMD EPYC, AMD EPYC 9755).", "HSE06-D3(BJ) single point in our DFT code, with a search for lower electronic states, 2 runs (120 to 142 atoms): 22 to 27 s each on one H100.", "ωB97M-V single point in our DFT code, with a search for lower electronic states, 2 runs (120 to 142 atoms): 77 to 82 s each on one H100.", "search for a molecule's low forms with the learned potential OrbMol-v2, 3 runs (5 to 27 atoms): 9 to 85 s each on 8 vCPUs (AMD EPYC, Intel Xeon).", "r²SCAN+rVV10 relaxation of a molecule in our DFT code, with the learned potential OrbMol-v2 choosing the steps, 5 runs (5 to 27 atoms): 17 to 129 s each on 16 vCPUs (AMD EPYC, Intel Xeon).", "r²SCAN+rVV10 single point of a molecule in our DFT code, with a search for lower electronic states, 3 runs (5 to 22 atoms): 41 to 63 s each on 8 vCPUs (AMD EPYC).", "rev-vdW-DF2 single point of a molecule in our DFT code, with a search for lower electronic states, 2 runs (5 to 22 atoms): 23 to 40 s each on 8 vCPUs (AMD EPYC).", "RPBE single point of a molecule in our DFT code, with a search for lower electronic states, 2 runs (5 to 22 atoms): 12 to 18 s each on 8 vCPUs (AMD EPYC).", "HSE06-D3(BJ) single point of a molecule in our DFT code, with a search for lower electronic states (22 atoms): 15 s on one H200.", "ωB97M-V single point of a molecule in our DFT code, with a search for lower electronic states, 2 runs (5 to 22 atoms): 16 to 21 s each on one H200.", "HSE06-D3(BJ) single point in our DFT code, with a search for lower electronic states (115 atoms): 23 s on one H200.", "ωB97M-V single point in our DFT code, with a search for lower electronic states (115 atoms): 60 s on one H200.", "r²SCAN+rVV10 single point of a molecule in our DFT code, with a search for lower electronic states, 2 runs (27 atoms): 107 to 138 s each on 16 vCPUs (Intel Xeon).", "rev-vdW-DF2 single point of a molecule in our DFT code, with a search for lower electronic states (27 atoms): 76 s on 16 vCPUs (Intel Xeon).", "RPBE single point of a molecule in our DFT code, with a search for lower electronic states (27 atoms): 42 s on 16 vCPUs (AMD EPYC).", "HSE06-D3(BJ) single point of a molecule in our DFT code, with a search for lower electronic states (27 atoms): 64 s on 16 vCPUs (AMD EPYC 9R45).", "ωB97M-V single point of a molecule in our DFT code, with a search for lower electronic states (27 atoms): 222 s on 16 vCPUs (AMD EPYC).", "HSE06-D3(BJ) single point of a molecule in our DFT code, with a search for lower electronic states (5 atoms): 12 s on one H100.", "HSE06-D3(BJ) single point in our DFT code, with a search for lower electronic states (115 atoms): 547 s on 16 vCPUs (AMD EPYC).", "ωB97M-V single point in our DFT code, with a search for lower electronic states (115 atoms): 2,744 s on 16 vCPUs (AMD EPYC)."]}